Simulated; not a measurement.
{"formula": "Fr2Al2Sb2O7", "space_group": "P-3m1", "property": "relaxed structure and formation energy", "method": {"name": "r²SCAN", "program": "dft", "known_error": "On oxides and halides in our tests, it missed measured formation enthalpies by 0.07 eV per atom and volumes by 1% on average."}, "notes": ["A learned potential took the relaxation's first steps, and DFT finished it. No distortion of lower symmetry was looked for, except any that an order of spins or orbitals brings, so the crystal may be unstable against one.", "The values with spin–orbit coupling rest on a further run, with no atom moved. All the others leave it out.", "The hull is built from a list of measured and predicted phases of these elements, in the same method. Most of those were relaxed by a learned potential and then loosely by DFT, which in a few left the potential's cell as it was.", "A label such as O1 counts that element's sites, in the structure's order.", "Our list of phases has no other structure of this formula, so none was compared.", "Nearly all the compounds of Fr from which the hull is built are copies of like elements' compounds, so a missing competing phase is likelier than usual.", "Francium has no stable isotope, so this crystal is radioactive.", "The gap in r²SCAN is typically 20 to 30% too narrow, by our tests."], "values": {"formation_energy_eV_per_atom": -2.289, "energy_above_hull_meV_per_atom": 0, "band_gap_eV": 4.06, "gap_is_direct": false, "least_direct_gap_eV": 4.11, "density_g_per_cm3": 5.34, "volume_Å3_per_atom": 20.47, "magnetic_order": "none", "formation_energy_with_spin_orbit_eV_per_atom": -2.285, "band_gap_with_spin_orbit_eV": 4.04, "least_direct_gap_with_spin_orbit_eV": 4.08, "dimensions_of_bonding": 3, "is_polar": false, "nearest_neighbours_Å": {"Al–O": 1.71, "Sb–O": 1.96, "Fr–O": 3.16}, "neighbours": {"Fr": "9 O (6 at 3.16 and 3 at 3.68 Å)", "Al": "4 O (1 at 1.71 and 3 at 1.78 Å) [AlO₄ tetrahedron]", "Sb": "3 O at 1.96 Å [SbO₃ trigonal pyramid]", "O1": "2 Al at 1.71 Å (180° apart)", "O2": "1 Al at 1.78 Å, 1 Sb at 1.96 Å (Al–O–Sb 126°) and 3 Fr (2 at 3.16 and 1 at 3.68 Å)"}, "shortest_distances_of_other_pairs_Å": {"Al–Sb": 3.34, "Al–Al": 3.41, "Fr–Fr": 3.85, "Fr–Al": 3.86}, "lowest_mixture_of_other_formulas": [{"formula": "FrSbO2", "space_group": "C2/c", "share_of_atoms": 0.615, "formation_energy_eV_per_atom": -1.589, "structure_is_by_analogy": true}, {"formula": "Al2O3", "space_group": "R-3c", "share_of_atoms": 0.385, "formation_energy_eV_per_atom": -3.308, "structure_is_from": "the Materials Project"}], "energy_above_that_mixture_meV_per_atom": -38}, "structure": {"cell": {"a": 5.739, "c": 9.33}, "sites": [["Fr", "2d", "1/3", "2/3", 0.3953], ["Al", "2c", 0, 0, 0.1829], ["Sb", "2d", "1/3", "2/3", 0.8592], ["O", "1a", 0, 0, 0], ["O", "6i", 0.1668, 0.8332, 0.7473]], "relaxed_in": "r²SCAN", "before_relaxation": {"source": "a guess, made by putting other elements into another crystal's structure, with its cell estimated from like compounds, by learned potentials and a fit to DFT's volumes", "space_group": "P-3m1", "cell": {"a": 5.777, "c": 9.166}, "sites": [["Fr", "2d", "1/3", "2/3", 0.4013], ["Al", "2c", 0, 0, 0.1889], ["Sb", "2d", "1/3", "2/3", 0.8557], ["O", "1a", 0, 0, 0], ["O", "6i", 0.167, 0.833, 0.7383]]}}, "notes_on_the_results": {"notes": ["Through its 4 O, Al shares corners with 1 Al (Al–O–Al 180°) and 3 Sb. Through its 3 O, Sb shares corners with 3 Al. That count leaves out Fr.", "The strongest bonds, judged by their lengths, form a three-dimensional network, which would be layers without the Fr–O bonds of 3.68 Å or more.", "The formation energy is relative to bcc Fr (a calculated form, as the solid has never been made), fcc Al, rhombohedral Sb and O₂ molecules.", "The relaxed crystal is itself among the listed phases, one built by analogy with a form of Cs₂Al₂Sb₂O₇.", "No moments survive from a start with parallel spins.", "The band gap is indirect, from a point near k = (0.22, 0.22, 0.44) to K. The least direct gap lies at K. Here k is in the reciprocal axes of the conventional cell."]}, "run_times": {"relaxation_and_ground_state": ["The learned potential PET-MAD, first guess at the structure, which DFT may not use (13 atoms): 15 s on 4 vCPUs (AMD EPYC).", "r²SCAN single point, 3 runs (13 atoms): from 4 s (36 k-points) to 14 s (48 k-points, spin-polarised) on 4 vCPUs (AMD EPYC), summing to 30 s.", "r²SCAN relaxation (13 atoms, 48 k-points, 8 steps): 27 s on 4 vCPUs (AMD EPYC).", "r²SCAN single point with band energies, 2 runs (13 atoms, 48 k-points): 6 s (bands at 18 k-points) and 28 s (bands at 53 k-points) on 4 vCPUs.", "r²SCAN+SOC single point with band energies (13 atoms, 36 k-points, bands at 12 k-points): 29 s on 16 vCPUs (Intel Xeon).", "Together these used 15 vCPU-minutes."]}}